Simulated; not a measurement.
{"formula": "Y2MgSe4", "space_group": "I-42d", "property": "relaxed structure and formation energy", "method": {"name": "r²SCAN", "program": "dft", "known_error": "On compounds other than oxides and halides in our tests, it missed measured formation enthalpies by 0.06 eV per atom and volumes by 1.6% on average. Its competing phases and elements may have used any of our builds. Put on one zero, their energies agreed within 0.13 meV per atom in nine of ten, but about one magnetic run in fifty ended in another state."}, "notes": ["A learned potential took the relaxation's first steps, and DFT finished it. No distortion of lower symmetry was looked for, except any that an order of spins or orbitals brings, so the crystal may be unstable against one.", "The hull is built from a list of measured and predicted phases of these elements, in the same method. Most of those were relaxed by a learned potential and then loosely by DFT, which in a few left the potential's cell as it was.", "In our tests the cohesive energies of 22 transition metals missed by 0.4 eV per atom on average, and a compound carries its elements' errors in proportion.", "The formation energy is relative to hcp Y (ferromagnetic in r²SCAN, unlike the real metal; the moments lower that metal by about 40 meV per Y atom), hcp Mg and trigonal Se.", "The gap in r²SCAN is typically 20 to 30% too narrow, by our tests."], "caution": "Some of these results are doubtful; see the notes after them.", "values": {"formation_energy_eV_per_atom": -1.944, "energy_above_hull_meV_per_atom": 47, "cohesive_energy_eV_per_atom": 4.81, "band_gap_eV": 2.14, "gap_is_direct": true, "least_direct_gap_eV": 2.14, "density_g_per_cm3": 4.45, "volume_Å3_per_atom": 27.59, "magnetic_order": "none", "dimensions_of_bonding": 3, "is_polar": false, "nearest_neighbours_Å": {"Mg–Se": 2.61, "Y–Se": 2.83}, "neighbours": {"Y": "6 Se (2 at 2.83, 2 at 2.87 and 2 at 2.91 Å) [YSe₆ octahedron, angles 85 to 104°]", "Mg": "4 Se at 2.61 Å [MgSe₄, with angles of 97 and 139°]", "Se": "1 Mg at 2.61 Å and 3 Y (1 at 2.83, 1 at 2.87 and 1 at 2.91 Å)"}, "shortest_distances_of_other_pairs_Å": {"Y–Mg": 3.68}, "lowest_mixture_of_other_formulas": [{"formula": "Y2Se3", "space_group": "Fddd", "share_of_atoms": 0.714, "formation_energy_eV_per_atom": -2.198, "structure_is_from": "the Materials Project"}, {"formula": "MgSe", "space_group": "P6_3mc", "share_of_atoms": 0.286, "formation_energy_eV_per_atom": -1.473, "structure_is_from": "the Materials Project"}], "energy_above_that_mixture_meV_per_atom": 47}, "structure": {"cell": {"a": 9.583, "c": 8.411}, "sites": [["Y", "8d", 0.2702, 0.25, 0.125], ["Mg", "4a", 0, 0, 0], ["Se", "16e", 0.0481, 0.2496, 0.36]], "relaxed_in": "r²SCAN", "before_relaxation": {"source": "a calculated one from the Materials Project", "space_group": "I-42d", "cell": {"a": 8.607, "c": 8.939}, "sites": [["Y", "8d", 0.3686, 0.25, 0.125], ["Mg", "4a", 0, 0, 0], ["Se", "16e", 0.0661, 0.1958, 0.3121]]}}, "notes_on_the_results": {"notes": ["The crystal's relaxation moved far from the starting structure.", "Through its 6 Se, Y shares edges with 2 Y and 2 Mg, and corners with 8 Y (Y–Se–Y 125 to 140°) and 2 Mg. Through its 4 Se, Mg shares edges with 4 Y, and corners with 4 Y.", "Another structure of this formula, one from the Materials Project in space group Fd-3m, lies 45 meV per atom below the crystal. That structure has a formation energy of −1.989 eV per atom and 28.1 Å³ per atom, and is listed with 14 atoms in its primitive cell. On its own mesh of k-points, that structure's gap is 1.8 eV in r²SCAN. The Materials Project or the COD lists a sample in that space group.", "The MgSe in the mixture lies 11 meV per atom below a measured form, which is in space group Fm-3m (COD 9008673).", "No moments survive from a start with parallel spins.", "The band gap is direct, at Γ."]}, "run_times": {"relaxation_and_ground_state": ["The learned potential PET-MAD, first guess at the structure, which DFT may not use (14 atoms): 8 s on 4 vCPUs (AMD EPYC).", "r²SCAN single point, 2 runs (14 atoms): 23 s (5×5×5 k-mesh) and 24 s (3×3×3 k-mesh, spin-polarised) on 4 vCPUs (Intel Xeon).", "r²SCAN relaxation, 2 runs (14 atoms, 3×3×3 k-mesh): 14 s (2 steps) and 43 s (10 steps) on 4 vCPUs (Intel Xeon).", "r²SCAN single point with band energies, 2 runs (14 atoms, 3×3×3 k-mesh): 12 s (bands at 3 k-points) and 26 s (bands at 38 k-points) on 4 vCPUs (Intel Xeon).", "Together these used 10 vCPU-minutes."]}}